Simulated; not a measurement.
{"material": "Pca2₁ ZrO₂(100) on Fm-3m TaN(100)", "what": "A dielectric film's permittivity, and the inverse capacitance of its ideal interface, calculated in r²SCAN+rVV10", "check_against_measurements": "The interface capacitance from this method failed its check against measurements, so it is only an ideal, abrupt interface's and shouldn't be taken for a real device's. On six measured capacitors it did worse than guessing, being about 60 m²/F too low for two of amorphous Al₂O₃, for which sapphire stood in, and from 7 too low to 9 too high for the others. The permittivities were far better than guessing, but also missed the bars that were set beforehand: the static one through a few crystals with soft modes, and the electronic one narrowly.", "cell": {"method": "Both lattices are from r²SCAN+rVV10 in VASP, and the electrode is strained to fit the film. This is the pair's smallest fit, whose faces needn't be those that would grow. The learned potential PET-MAD, with D3's dispersion, relaxed 32 placings and chose the endings and how the two lie. r²SCAN+rVV10 in our DFT code then relaxed the stack to 0.01 eV/Å, within any symmetry that it nearly had, and with the electrode's last 3 Å held where that potential left it. The DFT runs have no spin. It wasn't searched for unstable modes, and nothing tests whether the two would react.", "film": {"bulk_lattice_lengths_A": [5.272, 5.064, 5.085], "atoms": 108, "thickness_between_outer_atoms_A": 23.0, "plane_at_the_interface_before_relaxing": "2 O"}, "electrode": {"bulk_lattice_lengths_A": [4.389, 4.389, 4.389], "atoms": 50, "thickness_between_outer_atoms_A": 8.9, "plane_at_the_interface_before_relaxing": "5 Ta and 5 N", "strain_in_the_plane": "+3.6% and +3.2%"}, "shortest_distance_across": "2.03 Å, from the electrode's Ta to the film's O"}, "with_frozen_ions": {"method": "r²SCAN+rVV10, with electrons and then holes drawn in by a charged sheet over the film. The ions are frozen.", "program": "our DFT code", "no_value": "The gate changed the filling of the film's own levels by more than our limit, which is 2% of the added carriers, with both electrons and holes. That says nothing of a real stack's leakage, since this functional's gaps are too narrow and the levels may belong to the film's cut faces."}, "bulk_crystal": {"method": "The dielectric response of the film's bulk crystal in r²SCAN+rVV10, along the film's normal, at 0 K and in a fixed cell", "program": "our DFT code", "known_error": "Against measurements, the electronic value was 5% too high on average (41 crystals). The static one was a median of 5% off (43), but up to 60% too high where a mode is soft, and over three times too high in rutile.", "pressure_at_this_lattice_GPa": -0.3, "static_permittivity": 21.5, "electronic_permittivity": 4.96}, "structure": {"about": "As relaxed above. The first 108 atoms are the film's.", "cell_in_the_plane_A": [[5.064, 5.085], [-5.064, 5.085]], "symbols": "O O Zr Zr O O O O Zr Zr O O O O Zr Zr O O O O Zr Zr O O O O Zr Zr O O O O Zr Zr O O O O Zr Zr O O O O Zr Zr O O O O Zr Zr O O O O Zr Zr O O O O Zr Zr O O O O Zr Zr O O O O Zr Zr O O O O Zr Zr O O O O Zr Zr O O O O Zr Zr O O O O Zr Zr O O O O Zr Zr O O Ta N Ta N Ta N Ta N Ta N Ta N Ta N Ta N Ta N Ta N Ta N Ta N Ta N Ta N Ta N Ta N Ta N Ta N Ta N Ta N Ta N Ta N Ta N Ta N Ta N", "positions_A": "-0.02 9.02 39.61; -2.60 6.33 39.44; 1.18 2.66 38.68; -1.28 5.14 38.52; 2.68 3.61 37.80; 0.04 1.37 37.58; 0.05 3.90 37.01; -2.36 6.07 36.72; -1.26 7.73 36.07; -3.91 5.17 35.80; 2.19 3.45 35.17; -0.20 6.45 34.80; -0.22 8.98 34.43; -2.88 5.96 34.02; 1.14 2.64 33.43; -1.24 5.17 33.13; 2.80 3.39 32.54; 0.12 1.36 32.10; 0.12 3.90 31.82; -2.26 5.92 31.36; -1.24 7.72 30.79; -3.93 5.18 30.48; 2.14 3.37 29.92; -0.24 6.44 29.44; -0.24 8.98 29.20; -2.93 5.90 28.71; 1.13 2.63 28.16; -1.24 5.18 27.84; 2.82 3.35 27.28; 0.13 1.35 26.80; 0.13 3.89 26.57; -2.24 5.90 26.06; -1.23 7.72 25.52; -3.93 5.17 25.19; 2.15 3.37 24.63; -0.24 6.44 24.15; -0.24 8.97 23.94; -2.91 5.89 23.40; 1.13 2.63 22.89; -1.22 5.18 22.52; 2.80 3.34 21.93; 0.10 1.32 21.60; 0.19 3.86 21.29; -2.23 5.93 20.64; -1.17 7.72 20.21; -4.00 5.12 20.06; 2.34 3.45 19.07; -0.10 6.43 18.88; -0.18 9.01 18.71; -2.88 6.57 16.89; 0.29 2.43 17.18; -1.02 5.44 17.11; 1.05 4.36 16.67; 4.36 5.74 16.65; -0.02 3.94 39.61; 2.47 6.33 39.44; 1.18 7.74 38.68; 3.79 5.14 38.53; -2.39 3.61 37.80; 0.04 6.46 37.58; 0.05 8.99 37.01; 2.71 6.07 36.72; -1.26 2.64 36.07; 1.16 5.17 35.80; -2.88 3.45 35.17; -0.20 1.36 34.80; -0.22 3.90 34.43; 2.18 5.96 34.02; 1.14 7.73 33.43; 3.82 5.17 33.13; -2.26 3.39 32.54; 0.12 6.44 32.10; 0.12 8.98 31.82; 2.81 5.92 31.36; -1.24 2.64 30.79; 1.13 5.18 30.48; -2.93 3.37 29.92; -0.23 1.36 29.44; -0.24 3.90 29.20; 2.14 5.90 28.71; 1.13 7.72 28.16; 3.83 5.18 27.84; -2.24 3.36 27.29; 0.13 6.44 26.79; 0.14 8.98 26.57; 2.82 5.90 26.07; -1.23 2.63 25.52; 1.12 5.18 25.21; -2.93 3.35 24.65; -0.23 1.35 24.18; -0.25 3.91 23.92; 2.13 5.90 23.45; 1.14 7.71 22.89; 3.78 5.16 22.58; -2.24 3.39 21.99; 0.14 6.43 21.51; 0.13 8.96 21.36; 2.84 5.88 20.80; -1.16 2.61 20.24; 1.18 5.08 19.83; -2.87 3.47 19.40; 0.16 1.50 19.04; -0.37 3.92 18.70; 2.33 5.99 18.21; 1.44 7.70 17.73; 3.24 4.18 17.24; -1.91 3.48 16.75; -0.31 7.53 16.65; -2.94 6.45 6.29; -3.97 4.45 6.00; -4.05 4.65 8.24; -3.04 6.71 8.34; -3.01 6.45 10.55; -4.24 4.52 10.42; -3.99 4.62 12.59; -2.71 7.11 12.63; -2.97 6.45 14.67; -4.03 4.43 14.87; 4.15 5.43 6.29; 3.12 3.43 6.00; 3.04 3.63 8.24; 4.05 5.69 8.34; 3.87 5.56 10.46; 3.13 3.45 10.44; 3.03 3.93 12.63; 4.04 5.87 12.56; 4.41 5.57 14.63; 3.13 3.69 14.89; -1.93 3.40 6.29; 2.11 6.48 6.00; 2.03 6.68 8.24; -2.03 3.66 8.34; -2.10 3.88 10.50; 2.12 6.83 10.44; 1.92 6.62 12.64; -1.99 3.48 12.58; -2.22 3.52 14.66; 2.17 6.61 14.89; 0.10 7.47 6.29; -0.93 5.46 6.00; -1.01 5.67 8.24; -0.01 7.73 8.34; 0.07 7.50 10.50; -0.86 5.62 10.48; -1.11 5.64 12.69; -0.04 7.81 12.56; 0.07 7.47 14.62; -0.97 5.40 14.92; 1.11 4.42 6.29; 0.09 2.41 6.00; 0.00 2.62 8.24; 1.01 4.68 8.34; 1.24 4.66 10.48; 0.08 2.64 10.46; 0.30 2.35 12.58; 0.83 4.52 12.56; 1.20 4.75 14.63; 0.14 2.55 14.76"}, "run_times": ["structure search with the learned potential PET-MAD and D3 (158 atoms): 306 s on 16 vCPUs (AMD EPYC).", "r²SCAN+rVV10 relaxation of the stack in our DFT code (158 atoms): 799 s on 32 vCPUs (AMD EPYC).", "r²SCAN+rVV10 gating of the stack with frozen ions in our DFT code, 2 runs (158 atoms): 659 to 717 s each on 32 vCPUs (AMD EPYC).", "r²SCAN+rVV10 dielectric response of the bulk crystal in our DFT code (12 atoms): 41 s on 16 vCPUs (AMD EPYC)."]}